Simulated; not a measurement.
{"formula": "CoNbTe2", "space_group": "P2_1/c", "property": "relaxed structure and formation energy", "method": {"name": "r²SCAN+rVV10", "program": "dft", "known_error": "On layered crystals in our tests, it missed measured formation enthalpies by 0.08 eV per atom and volumes by 1.9% on average. Its competing phases and elements may have used any of our builds. Put on one zero, their energies agreed within 0.13 meV per atom in nine of ten, but about one magnetic run in fifty ended in another state."}, "notes": ["The values with spin–orbit coupling rest on a further run, with no atom moved and the spins started along c. All the others leave it out.", "The hull is built from a list of measured and predicted phases of these elements, in the same method. Most of those were relaxed by a learned potential and then loosely by DFT, which in a few left the potential's cell as it was.", "In our tests the cohesive energies of 22 transition metals missed by 0.4 eV per atom on average, and a compound carries its elements' errors in proportion.", "The states at the Fermi level are averaged over about 0.1 eV.", "A label such as Te1 counts that element's sites, in the structure's order.", "The formation energy is relative to ferromagnetic fcc Co (lower in r²SCAN+rVV10 than its usual form), bcc Nb and trigonal Te.", "A real form can lie above another if it is made at high pressure or temperature. DFT can also misrank two forms, as r²SCAN puts rutile above anatase, and hcp Co above bcc.", "r²SCAN+rVV10 can give a metal moments that are too large, or that the real one lacks, and can choose the wrong order."], "structure": {"cell": {"a": 8.267, "b": 6.293, "c": 7.872, "beta": 117.22}, "sites": [["Co", "4e", 0.1122, 0.1487, 0.0575], ["Nb", "4e", 0.0139, 0.5166, 0.8052], ["Te", "4e", 0.2239, 0.7438, 0.634], ["Te", "4e", 0.3167, 0.2489, 0.9085]], "relaxed_in": "r²SCAN+rVV10", "before_relaxation": {"source": "a measured one from the Crystallography Open Database", "space_group": "P2_1/c", "cell": {"a": 8.161, "b": 6.298, "c": 7.852, "beta": 117.49}, "sites": [["Co", "4e", 0.1147, 0.1496, 0.0622], ["Nb", "4e", 0.0092, 0.5143, 0.7989], ["Te", "4e", 0.2274, 0.7434, 0.6332], ["Te", "4e", 0.3214, 0.2483, 0.9086]]}}, "values": {"formation_energy_eV_per_atom": -0.374, "energy_above_hull_meV_per_atom": 76, "cohesive_energy_eV_per_atom": 4.57, "band_gap_eV": 0.0, "states_at_fermi_level_per_eV_per_atom": 0.47, "unenhanced_sommerfeld_coefficient_mJ_per_K2_per_mol_of_atoms": 1.1, "density_g_per_cm3": 7.42, "volume_Å3_per_atom": 22.76, "magnetic_order": "antiferromagnetic", "kind_of_order_is_decided_in_this_method": true, "net_moment_μB_per_formula_unit": 0.0, "formation_energy_with_spin_orbit_eV_per_atom": -0.368, "band_gap_with_spin_orbit_eV": 0.0, "states_at_fermi_level_with_spin_orbit_per_eV_per_atom": 0.47, "dimensions_of_bonding": 2, "is_polar": false, "nearest_neighbours_Å": {"Co–Co": 2.5, "Co–Te": 2.54, "Co–Nb": 2.64}, "neighbours": {"Co": "1 Co at 2.50 Å, 4 Te at 2.54 to 2.61 Å and 4 Nb at 2.64 to 2.91 Å", "Nb": "4 Co at 2.64 to 2.91 Å, 5 Te (3 at 2.81, 1 at 2.87 and 1 at 3.00 Å) and 3 Nb (1 at 3.19 and 2 at 3.24 Å) [1 more Te at 3.50 Å]", "Te1": "2 Co at 2.55 and 2.61 Å and 3 Nb (2 at 2.81 and 1 at 3.00 Å)", "Te2": "2 Co at 2.54 and 2.58 Å and 2 Nb at 2.81 and 2.87 Å"}, "lowest_mixture_of_other_formulas": [{"formula": "NbTe2", "space_group": "C2/m", "share_of_atoms": 0.75, "formation_energy_eV_per_atom": -0.547, "structure_is_from": "the Materials Project"}, {"formula": "Co", "share_of_atoms": 0.25}], "energy_above_that_mixture_meV_per_atom": 36}, "measured": ["Measured at 298 K: a = 8.161 Å, b = 6.298 Å, c = 7.852 Å and β = 117.49° (Li et al., Inorganic Chemistry, 1993; COD 4345767). The relaxed volume is 1.7% larger. In the measured cell, the relaxed fractional coordinates put every atom within 0.05 Å of its measured place.", "Measured: volume 22.37 Å³/atom (298 K, diffraction)."], "notes_on_the_results": {"notes": ["DFT reaches this structure both by itself and after a learned potential has taken the relaxation's first steps. No distortion of lower symmetry was looked for, except any that an order of spins or orbitals brings, so the crystal may be unstable against one.", "Through its 4 Te, Co shares edges with 1 Co and 4 Nb, and corners with 2 Co (Co–Te–Co 108°) and 2 Nb. Through its 5 Te, Nb shares edges with 4 Co and 3 Nb, and corners with 2 Co and 2 Nb (Nb–Te–Nb 115°).", "The strongest bonds, judged by their lengths, form layers, and the shortest contact between those is Te–Te at 3.86 Å.", "The crystal lies 76 meV per atom above another structure of this formula, one built by analogy with a form of CoTaTe₂, in space group P3m1. That structure has a formation energy of −0.451 eV per atom and 23.7 Å³ per atom, and is listed with 4 atoms in its primitive cell. On its own mesh of k-points, that structure's gap is 0.6 eV in r²SCAN+rVV10 (a full calculation, which looks between those k-points, may find it up to 1 eV narrower, or closed)."]}, "run_times": {"relaxation_and_ground_state": ["r²SCAN+rVV10 single point, 28 runs: from 6 s (16 atoms, 30 k-points, spin-polarised) to 3.7 min (64 atoms, 45 k-points, spin-polarised, light settings) on 16 vCPUs (AMD EPYC), summing to 21 min.", "r²SCAN+rVV10 relaxation, 8 runs (spin-polarised): from 29 s (16 atoms, 48 k-points, 5 steps) to 3.3 min (32 atoms, 72 k-points, 9 steps) on 16 vCPUs (AMD EPYC), summing to 10 min.", "r²SCAN+rVV10 single point (32 atoms, 80 k-points, spin-polarised, light settings): 93 s on 16 vCPUs (AMD EPYC).", "r²SCAN+rVV10 single point with band energies (16 atoms, 240 k-points, bands at 322 k-points, spin-polarised): 2.0 min on 16 vCPUs (AMD EPYC).", "r²SCAN+rVV10 single point with density of states (16 atoms, 75 k-points, 600-point k-mesh for the density of states, spin-polarised): 65 s on 16 vCPUs (AMD EPYC).", "r²SCAN+rVV10+SOC single point with density of states (16 atoms, 75 k-points, 600-point k-mesh for the density of states): 18 min on 16 vCPUs (AMD EPYC).", "Together these used 14 vCPU-hours."]}}